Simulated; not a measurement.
{"formula": "U2N2S", "space_group": "P-3m1", "property": "plasma frequency and Fermi velocity", "method": {"name": "r²SCAN", "program": "The DFT code and BoltzTraP2 26.3.1", "known_error": "In our tests on 28 metals, its plasma frequencies missed the measured ones by 13% in the median and were mostly too high, most of all in the magnets Fe and FeSn, at 1.7 and 2.6 times the measured."}, "notes": ["BoltzTraP2 interpolated the bands from 388 irreducible k-points. The sums over the Fermi surface are at 300 K, without spin–orbit coupling. The plasma frequency is Drude's, unscreened. All electrons are taken to have one mean free path λ, which isn't calculated. Correlations that make electrons heavier are left out.", "In reality an actinide's 5f bands are much changed by spin–orbit coupling and by correlation, which are left out, so these figures are only a rough guide wherever those bands reach the Fermi level.", "These are the figures of the magnetic order that is given, and can change much with that order.", "The remaining notes are on the crystal's structure and ground state.", "A partly filled 5f shell has several states in r²SCAN, and a calculation can end in one that is up to 0.1 eV per atom above the lowest, with another gap and another ranking of the magnetic orders. In our tests, r²SCAN's volumes for metals with moments on uranium ran from 4% too small to 7% too large. In our tests against measurement, r²SCAN bound U₂N₃ too strongly, by 0.12 to 0.15 eV per atom, though it had UN's formation energy right.", "DFT can miss strong correlation in the 5f bands of uranium, so the real states at the Fermi level may be quite different.", "r²SCAN can give a metal moments that are too large, or that the real one lacks, and can choose the wrong order."], "caution": "The crystal's structure or ground state is in some doubt; see the notes after the results.", "structure": {"cell": {"a": 3.812, "c": 6.742}, "sites": [["U", "2d", "1/3", "2/3", 0.2879], ["N", "2d", "1/3", "2/3", 0.6306], ["S", "1a", 0, 0, 0]], "relaxed_in": "r²SCAN", "starting_structure": "a calculated one from the Materials Project"}, "values": {"plasma_frequency_eV": 1.04, "rms_fermi_velocity_1e5_m_per_s": 0.92, "resistivity_times_mean_free_path_1e-16_ohm_m2": 46.1, "lowest_plasma_frequency_eV": 0.25, "highest_plasma_frequency_eV": 1.26, "resistivity_times_mean_free_path_along_best_axis_1e-16_ohm_m2": 31.5, "resistivity_times_mean_free_path_along_worst_axis_1e-16_ohm_m2": 633}, "ground_state": {"method": "r²SCAN", "program": "dft", "energy_above_hull_meV_per_atom": 0, "magnetic_order": "antiferromagnetic"}, "notes_on_the_results": {"notes": ["The plasma frequency is 1.26 eV in the ab plane and 0.25 along c, with a root mean square of 1.04.", "The resistivity times λ is 31.5 × 10⁻¹⁶ Ω m² in the ab plane and 633 along c, with a harmonic mean of 46.1.", "The remaining notes are on the crystal's structure and ground state.", "The ground state's moments on uranium are the spins alone, without the orbital moments that spin–orbit coupling brings. The real moments on uranium, and their order, may be quite different, and in many such metals they vanish."]}, "run_times": {"this_property": ["r²SCAN single point with band energies, 5 runs (10 atoms, 676 k-points, spin-polarised): from 20 s (bands at 320 k-points) to 31 s (bands at 388 k-points) on 16 vCPUs (AMD EPYC), summing to 2.0 min.", "BoltzTraP2, band interpolation and Boltzmann transport, 3 runs (10 atoms, 10 bands): from 4 s (69 irreducible k-points) to 6 s (388 irreducible k-points) on 4 vCPUs (AMD EPYC), summing to 14 s.", "Together these used 33 vCPU-minutes."]}}